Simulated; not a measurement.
{"film": "amorphous In–Ga–Zn oxide (In:Ga:Zn = 1:3:2)", "defect": "one H in an oxygen vacancy", "method": "Plane-wave PAW DFT in VASP 6.6.1, with the potentials In_d, Ga_d_GW, Zn, O and H, at 450 eV, in a periodic amorphous cell of about 72 metal atoms, made self-consistent at the one k-point (¼, ¼, ¼). Each run begins with a rough one in PBEsol, which in a charged cell gives a BRMIX warning, as it starts from neutral atoms. Every run is a single point at a structure that r²SCAN relaxed in our DFT code, in a cell that a learned potential had quenched. A defect's structure is a minimum from a search about one site. It needn't be the lowest there, nor its charge the stable one. The cell has one defect for about 100 O, and a uniform background cancels any charge. Its O are matched to the perfect film's by the least movement, which also names any vacant site, and a distance from the defect is from the nearest of that site and its H. r²SCAN and LAK are meta-GGAs, and HSE06 is a screened hybrid. A quadrupole coupling, as NMR sees it, is C_Q = eQV_zz/h, where V_zz is the largest principal value in size of the electric field gradient at the nucleus, with the atoms at rest and no spin. η is that tensor's asymmetry, from 0 to 1, and near 1 the sign of C_Q means little. Q is 2.85783 for ²H, −25.58 for ¹⁷O, 772 for ¹¹⁵In, 107 for ⁷¹Ga and 122 for ⁶⁷Zn, in mb (Pyykkö, Mol. Phys. 116, 1328, 2018), the last good to 8%. The cores are frozen, so their polarisation is left out. The atoms described are any H, any hydroxyl's O, the nearest metal to any H on metal and, where electrons are trapped, the nearby metal or pair of metals whose spheres gain most s electrons in r²SCAN. Beside an H, those must also match the metals that hold the electrons in our DFT code. If that leaves no O or no metal, the most changed one is added, which is that within 4 Å whose 1s level the defect moves most, up or down. In, Ga and Zn count as bonded to O within 2.65, 2.35 and 2.5 Å, and to H within 2.45, 2.2 and 2.25, and H to O within 1.3.", "film's_making": "The film is modelled by 8 cubic, periodic and stoichiometric cells of 168 atoms, with no surface and no hydrogen of their own. A learned potential cooled each from a melt, at 10 K/ps from 1,900 to 700 K, at no pressure. r²SCAN relaxed the cells to zero pressure, though a cube keeps a shear stress of about 1 GPa, and aged them: it put a vacancy (neutral, and +2) or a proton at each O, or a hydride beside each metal atom, relaxed, undid that and relaxed again, and kept any form that was over 0.04 eV lower with no O–O or metal–metal bond. A wider search can still find lower ones. A sputtered or ALD film isn't made so, and its structure may differ.", "known_errors": "Against PySCF's r²SCAN with all electrons in 11 small molecules, the gradients at In, Ga and Zn were on average 10 to 12% too small with the usual potentials, and 2 to 4% with semicore ones, which free the next s and p shells. With either they were about 4% too small at O, and 3% too large at H. In four cells of amorphous InGaZnO₄, semicore potentials raised In's by 10%, Ga's by 9% and Zn's by 4%. No value here is corrected for that. In five defects' cells with the usual potentials, a cutoff of 600 eV or four k-points moved an element's in r²SCAN by under 1% on average. No larger cell was tried, and no second code has repeated a film.", "lab_check": "Against seven measured couplings of Zn, Ga and O in crystalline oxides and hydroxides, r²SCAN's median miss was 20%, which misses our bar of 15%, LAK's 20% and HSE06's 18%. r²SCAN's were 20 to 26% too small at three Ga, 43% at the one Zn, and up to 17% too large at three O. With semicore potentials, which we tried afterwards, its median miss was 18%. We found none at In or H, or in a film.", "series": "Quadrupole couplings: single H atoms in oxygen vacancies in amorphous In–Ga–Zn oxide (In:Ga:Zn = 1:3:2)", "cell": {"name": "cell 8, site 142", "atoms_with_no_defect": "In12 Ga36 Zn24 O96", "side_Å": 12.84, "film's_density_g/cm³": 5.48}, "charge": "−1", "hydrogen_is": "H on metal", "metals_about_the_vacant_site_in_the_perfect_film": "Ga3", "atoms_within_4_Å_of_the_defect_or_described_below,_by_their_numbers_in_this_cell,_xyz_in_Å": "the vacant site: 0.14 2.17 -0.18; H 167: 0.00 0.00 0.00; Ga 41: 1.69 2.30 0.08; Ga 42: -0.50 3.22 0.84; Ga 16: -0.54 0.20 -1.49; Zn 58: -0.86 -1.06 1.20; O 143: 2.45 0.63 0.25; O 119: -1.30 0.47 2.25; O 140: -0.72 -1.50 -2.12; O 139: 0.41 1.21 -2.72; O 123: -2.25 0.87 -1.52; O 96: -2.41 2.97 0.84; O 93: 2.81 3.26 -1.12; O 90: -0.17 3.17 2.69; O 138: 0.37 -2.31 1.99; O 91: -0.61 5.10 0.46; O 81: -2.46 -1.85 0.50; O 76: 2.64 3.24 1.43; Zn 70: 2.44 -0.29 2.00; Ga 14: -3.00 2.43 -0.80; Ga 24: -1.00 4.99 -1.39; O 103: -2.34 3.82 -1.86; Zn 54: -2.08 -2.55 -1.19; Ga 12: -0.12 1.37 3.26; O 84: 0.51 5.01 -2.36; O 134: 1.93 -2.96 -0.88; Ga 32: 0.61 -2.87 -2.18; In 10: 2.07 3.49 -3.02; O 74: 1.69 1.04 3.13; Zn 64: 1.92 -3.02 1.04", "about_this_form": ["Its H is bonded as at charge +1, and metals nearby trap the two further electrons. Except in Ga-rich films with no In, such forms nearly always lie over their site's form at +1 in HSE06, even with the Fermi level at the conduction edge."], "nuclei": [{"nucleus": "²H of atom 167", "is": "an H on metal", "neighbours_(and_how_many_O_each_metal_has)": "Ga at 1.60 Å (3 O), Zn at 1.82 Å (3 O); nearest O at 2.54 and 2.64 Å", "C_Q_MHz": {"r²SCAN": 0.072, "LAK": 0.074, "HSE06": 0.073}, "η": {"r²SCAN": 0.32, "LAK": 0.32, "HSE06": 0.33}}, {"nucleus": "¹⁷O of atom 140", "is": "the most changed O within 4 Å", "neighbours_(and_how_many_O_each_metal_has)": "Ga at 1.82 Å (3 O), Ga at 1.91 Å (4 O), Zn at 1.96 Å (4 O)", "from_the_defect_Å": 2.69, "in_the_perfect_film": "Ga at 1.82 Å (4 O), Ga at 1.88 Å (4 O), Zn at 2.04 Å (4 O)", "moved_from_there_Å": 1.57, "in_the_perfect_film_in_r²SCAN": {"C_Q_MHz": 5.63, "η": 0.57}, "C_Q_MHz": {"r²SCAN": 3.89, "LAK": 3.6, "HSE06": 4.04}, "η": {"r²SCAN": 0.44, "LAK": 0.44, "HSE06": 0.48}}, {"nucleus": "⁷¹Ga of atom 16", "is": "the nearest metal to an H on metal", "neighbours": "O at 1.82, 1.84 and 1.86 Å; H at 1.60 Å; nearest metal Zn at 2.99 Å", "from_the_defect_Å": 1.6, "in_the_perfect_film": "O at 1.82, 1.82, 1.85 and 1.89 Å; nearest metal Ga at 3.08 Å", "moved_from_there_Å": 0.66, "in_the_perfect_film_in_r²SCAN": {"C_Q_MHz": 14.9, "η": 0.64}, "C_Q_MHz": {"r²SCAN": 8.8, "LAK": -8.7, "HSE06": 9.1}, "η": {"r²SCAN": 0.95, "LAK": 1.0, "HSE06": 0.96}}, {"nucleus": "⁷¹Ga of atom 42", "is": "a metal with a share of the trapped electrons", "neighbours": "O at 1.87, 1.92 and 1.93 Å; nearest metal Ga at 2.50 Å", "from_the_defect_Å": 1.6, "in_the_perfect_film": "O at 1.82, 1.84, 1.85 and 1.86 Å; nearest metal Ga at 3.00 Å", "moved_from_there_Å": 0.37, "s_electrons_gained_in_r²SCAN": 0.11, "in_the_perfect_film_in_r²SCAN": {"C_Q_MHz": -8.9, "η": 0.3}, "C_Q_MHz": {"r²SCAN": -21.5, "LAK": -23.0, "HSE06": -22.5}, "η": {"r²SCAN": 0.64, "LAK": 0.58, "HSE06": 0.61}}, {"nucleus": "⁷¹Ga of atom 41", "is": "a metal with a share of the trapped electrons", "neighbours": "O at 1.84, 1.89 and 1.90 Å; nearest metal Ga at 2.50 Å", "from_the_defect_Å": 1.58, "in_the_perfect_film": "O at 1.80, 1.84, 1.84 and 1.87 Å; nearest metal Ga at 2.80 Å", "moved_from_there_Å": 0.35, "s_electrons_gained_in_r²SCAN": 0.06, "in_the_perfect_film_in_r²SCAN": {"C_Q_MHz": -14.9, "η": 0.4}, "C_Q_MHz": {"r²SCAN": -17.6, "LAK": -18.9, "HSE06": 18.4}, "η": {"r²SCAN": 0.98, "LAK": 0.94, "HSE06": 1.0}}], "other_atoms_within_4_Å": {"columns": "the atom (and its neighbours), its distance from the defect in Å, C_Q in MHz in the perfect film in r²SCAN, the same here in r²SCAN, LAK and HSE06, and η here in r²SCAN", "rows": ["Zn 58 (3 O and 1 H, was 4 O) 1.82 14.3 28.1 28.2 28.4 0.21", "O 143 (GaZn2) 2.54 3.76 4.48 4.17 4.56 0.91", "O 119 (GaZn2) 2.64 4.50 4.99 4.57 5.16 0.64", "O 139 (GaZn2, was InGaZn2) 2.73 -2.15 -2.52 -2.39 -2.63 0.33", "O 123 (InGa2) 2.85 5.12 5.14 4.76 5.39 0.10", "O 96 (Ga3) 2.86 6.55 6.76 6.48 6.89 0.14", "O 93 (InGa2) 3.04 5.49 5.95 5.57 6.19 0.56", "O 90 (Ga3) 3.05 5.53 5.53 5.20 5.71 0.35", "O 138 (GaZn2) 3.07 4.48 4.44 4.06 4.65 0.43", "O 91 (InGa2Zn, was InGa2) 3.09 3.82 3.76 3.55 3.92 0.35", "O 81 (InZn2) 3.12 -2.57 3.54 3.17 3.75 0.24", "O 76 (Ga3) 3.16 4.09 4.59 4.27 4.76 0.60", "Zn 70 (3 O) 3.17 47.6 49.7 50.1 50.5 0.62", "Ga 14 (4 O) 3.21 -18.9 -21.2 -21.4 -22.2 0.25", "Ga 24 (4 O) 3.27 -21.5 22.3 22.4 23.1 0.83", "O 103 (Ga2Zn) 3.42 4.06 3.87 3.62 4.00 0.78", "Zn 54 (4 O, was 3 O) 3.50 46.1 28.1 28.6 28.6 0.70", "Ga 12 (4 O) 3.53 21.3 17.2 17.1 17.9 0.61", "O 84 (InGa2) 3.60 5.37 5.06 4.75 5.26 0.43", "O 134 (Ga2Zn) 3.64 5.47 5.41 4.98 5.62 0.39", "Ga 32 (4 O) 3.66 11.3 28.0 28.4 28.9 0.56", "In 10 (5 O, was 6 O) 3.68 -300 -423 -419 -451 0.56", "O 74 (Ga2Zn) 3.71 5.77 5.77 5.47 5.90 0.23", "Zn 64 (4 O) 3.73 8.1 -8.1 -8.1 -8.2 0.72"]}, "run_times": ["r²SCAN ground state, with core levels and field gradients, in VASP, 2 runs (168 atoms): 689 to 898 s each on 16 vCPUs (AMD EPYC, Intel Xeon).", "LAK ground state, with core levels and field gradients, in VASP (168 atoms): 1,143 s on 16 vCPUs (AMD EPYC).", "HSE06 ground state, with core levels and field gradients, in VASP (168 atoms): 3,087 s on 16 vCPUs (Intel Xeon)."]}